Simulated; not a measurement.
{"formula": "Nb4GaAlC2", "space_group": "P-6m2", "property": "Bader charges", "method": {"name": "r²SCAN, with Bader's analysis of the density", "program": "our DFT code", "known_error": "In our tests on over 100 crystals, our DFT code's and VASP's mean charges of an element differed by 0.01 e in the median, and by about 0.3 e at most, in perchlorates, where our DFT code's match a calculation with all the electrons."}, "notes": ["Sites are numbered by element in the order of the structure's list, and are given only where an element's atoms differ by 0.05 e or more.", "A Bader charge is not an oxidation state: in a salt it's usually smaller, and in an alloy it also counts how the atoms share the space.", "Our own script averages the atoms' charges, and gives any maximum of the density on a bond between two like atoms of a non-metal or metalloid to those atoms.", "Electrons between the atoms, as in an electride, count as an atom's unless the density has a maximum there."], "structure": {"cell": {"a": 3.117, "c": 13.781}, "sites": [["Nb", "2g", 0, 0, 0.3377], ["Nb", "2h", "1/3", "2/3", 0.158], ["Ga", "1a", 0, 0, 0], ["Al", "1d", "1/3", "2/3", 0.5], ["C", "2i", "2/3", "1/3", 0.2478]], "relaxed_in": "r²SCAN", "starting_structure": "a calculated one, made by putting other elements into a structure from the Materials Project or the Crystallography Open Database and relaxing it with the learned potential PET-OMat"}, "values": {"mean_charges_e": {"Nb": 1.17, "Ga": -0.67, "Al": -0.29, "C": -1.85}, "charges_of_unlike_sites_e": {"Nb1": 1.07, "Nb2": 1.26}, "mean_basin_volumes_Å3": {"Nb": 14.2, "Ga": 19.1, "Al": 18.1, "C": 11.0}}, "ground_state": {"method": "r²SCAN", "program": "our DFT code", "energy_above_hull_meV_per_atom": 4, "magnetic_order": "none"}, "run_times": {"this_property": ["Our DFT code, r²SCAN single point with Bader charges (8 atoms, 1,024 k-points): 30 s on 4 vCPUs (AMD EPYC)."]}}